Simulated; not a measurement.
{"formula": "In2Sn2Te5", "space_group": "C2/m", "property": "refractive index and optical absorption", "method": {"name": "r²SCAN+rVV10 by independent particles, moved to HSE06's gap, without excitons, local fields, phonons or spin–orbit coupling", "program": "dft", "known_error": "In our tests on 54 crystals with direct gaps over 1.2 eV, it missed the refractive index measured below the gap by 3% on average, while Abbe numbers were about a quarter too high, and absorption near the edge was often only half the measured."}, "notes": ["Coordinates of k are in the reciprocal axes of the conventional cell."], "caution": "Some of these results are doubtful; see the notes after them.", "values": {"refractive_index_at_long_wavelengths": 4.53, "electronic_permittivity": 20.5, "refractive_index_at_589_nm": 3.62, "refractive_index_at_589_nm_by_polarisation": {"at 11° from c": 3.36, "along b": 3.78, "at 45° from a": 3.8}, "birefringence_at_long_wavelengths": 1.361, "birefringence_at_589_nm": 0.443, "abbe_number": null, "onset_of_direct_absorption_at_1_per_μm_eV": 0.44, "onset_above_band_gap_eV": 0.11, "onset_of_direct_absorption_at_10_per_μm_eV": 0.84, "direct_absorption_at_589_nm_per_μm": 40, "efficiency_of_an_ideal_solar_cell_0.5_μm_thick_by_direct_absorption_percent": 6.1}, "structure": {"cell": {"a": 15.241, "b": 4.433, "c": 11.533, "beta": 123.96}, "sites": [["In", "4i", 0.217, 0, 0.6023], ["Sn", "4i", 0.4007, 0, 0.0739], ["Te", "2a", 0, 0, 0], ["Te", "4i", 0.1829, 0, 0.812], ["Te", "4i", 0.3965, 0, 0.5833]], "relaxed_in": "r²SCAN+rVV10", "starting_structure": "a calculated one from the Alexandria database"}, "ground_state": {"method": "r²SCAN+rVV10", "program": "dft", "energy_above_hull_meV_per_atom": 98, "magnetic_order": "none"}, "notes_on_the_results": {"notes": ["Every transition is moved up by 0.21 eV, which makes the least direct gap 0.37 eV, as in HSE06. The band gap in HSE06 is 0.33 eV, and without phonons nothing is absorbed between the two.", "The transition across r²SCAN+rVV10's least direct gap, at the zone-boundary point k = (1, 0, 0), is weak: its Kane energy 2|p|²/m is 0.86 eV, as a mean over polarisations. The first transition at that point whose mean Kane energy is 1 eV or more lies 1.28 eV higher.", "Some polarisation reaches 1 per μm at 0.37 eV, and at 0.67 eV all of them do, a spread of 0.30 eV. The first polarisation lies along c and the last perpendicular to the bc plane, 89° apart.", "Up to 7 eV, the mean ε₂, smoothed by 0.1 eV, has peaks of 15 at 0.9 eV, 19 at 1.6 eV and 15 at 2.7 eV.", "Light of 589 nm lies above the direct gap, so the index there is the real part of a complex one, which we haven't tested and which can change fast with the wavelength. The mean index rises by 0.0710 from 656 to 486 nm, for an Abbe number of 36.8, which doesn't count, since the crystal absorbs at or near those wavelengths.", "Sunlight (AM1.5G) offers 68.3 mA/cm² above the band gap of 0.33 eV, of which a film 500 nm thick on a mirror, with no reflection at its front, absorbs 65.2. With only the radiative loss of a perfect absorber with that gap, a film's efficiency would be 6.1%. That is as uncertain as the absorption near the edge.", "The shift exceeds the gap that it corrects, so the strength of the absorption near the edge is uncertain. If p, d or f levels of Te form a band edge, spin–orbit coupling mixes them, which can brighten a weak or forbidden transition, though not one that parity forbids, and can shrink the spread between polarisations.", "The onsets share the error of HSE06's gap. In our tests on 27 semiconductors to which it gave under 1 eV, HSE06 missed the measured gap by 0.2 eV on average.", "The remaining notes are on the crystal's structure and ground state.", "In r²SCAN+rVV10, a gap as narrow as this crystal's is often half the real one, or less."]}, "run_times": {"this_property": ["HSE06 single point with band energies, 3 runs (9 atoms, 60 k-points): from 23 s (bands at 7 k-points) to 34 s (bands at 5 k-points) on 16 vCPUs (AMD EPYC), summing to 90 s.", "r²SCAN+rVV10 single point with independent-particle optics (9 atoms, 108 k-points, 123 bands, k·p interpolation between the k-points): 92 s on 4 vCPUs (AMD EPYC).", "r²SCAN+rVV10 single point with independent-particle optics (9 atoms, 108 k-points, 1 k-point for the optics, 13 empty bands): 43 s on 4 vCPUs (AMD EPYC).", "Together these used 33 vCPU-minutes."]}}